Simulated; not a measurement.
{"molecule": "MoCl(NCMe)", "what": "The cross section and rate for the ionisation of (acetonitrile)chloromolybdenum by electrons, with its polarisability, in the gas", "formula": "C2H3ClMoN", "ligands": {"NCMe": "acetonitrile"}, "about": "Each species is calculated as one molecule in vacuum, in its lowest form found. Molecules are chosen to fill series, and some have never been made.", "series": ["The ions of MoClL (L neutral), in the gas", "The ions of MoClₙ(NCMe), in the gas", "The ions of MoCl(NCMe)ₙ, in the gas"], "method": {"structure": "The lowest form found of the neutral, a sextet, from starts that the learned potential OrbMol-v2 proposed. It was relaxed in ωB97X-D3(BJ), in PySCF.", "cross_section": "The binary-encounter-Bethe (BEB) model of Kim and Rudd (Phys. Rev. A 50, 3954), a formula with no fitted constant, on the binding and kinetic energies of Hartree–Fock orbitals from PySCF 2.15.1. Those are in def2-TZVP. The level with the largest share (100%) of the orbital that ωB97X-D3(BJ)'s ion lacks is moved to ωB97M-V's vertical ionisation energy, as is any that lies above that, and the others keep Hartree–Fock's energies, which are often too deep. The rates depend strongly on those levels, so they're rougher than the peak. It's the total over all the ions that a collision gives, but leaves out excitation followed by autoionisation. Orbitals of like energies are listed together. Atoms beyond Ne have that basis uncontracted, and SBKJC core potentials, after Huo and Kim (Chem. Phys. Lett. 319, 576). Ionisation from those cores is left out.", "on_G₀W₀'s_levels": "The same sum, on ωB97X-D3(BJ)'s orbitals in that basis, with their binding energies from PySCF's G₀W₀ (density-fitted, by analytic continuation), and with no level moved. Each estimates a band of the photoelectron spectrum, without spin–orbit coupling, though beyond about 20 eV a real band often breaks up into satellites. Levels that DFT puts deeper than 40 eV only keep DFT's energies, and are marked so. A level's make-up is Löwdin's, in the free atoms' orbitals. Each spin has levels of its own, which only roughly stand for the ion's multiplets.", "dipole_and_polarisability": "ωB97M-V without its VV10 term, in PySCF, with all electrons in x2c-TZVPPall and diffuse functions. The polarisability is the electronic part alone, from the dipole in small static fields."}, "checks_against_measurements": ["On 1 measured peak cross section of a transition metal's compound, BEB on Hartree–Fock's levels is off by 0.30 Å² (2.0%), but that is too few to judge. BEB on G₀W₀'s levels is off by 9.7%.", "The rates, and the cross sections away from the peak, aren't checked.", "On 23 measured first photoelectron bands of transition metals' compounds (mostly closed shells), G₀W₀ is off by a mean of 0.25 eV (2.6%) and at most 0.7 eV, which passes the limit of 5% that was set beforehand. Their deeper levels aren't checked.", "On 16 measured polarisabilities (of hydrides, halides, three metallocenes and OsO4), ωB97M-V is off by a mean of 0.31 Å³ (3.6%), which passes the limit of 6% that was set beforehand, as do its trends. It had no case like this one, so this counts as unchecked."], "doubts": ["Some of these results are doubtful; see the notes after them."], "vertical_ionisation_energy_eV": {"ωB97M-V": 6.93, "PBE0-D3(BJ)": 7.16, "r²SCAN-D4": 7.37, "B2GP-PLYP-D3(BJ)": 7.06, "CCSD(T)": 7.17}, "Hartree–Fock_orbitals_[binding_eV,kinetic_eV,electrons]": [[7.4, 27.2, 1, "moved to the ionisation energy"], [8.4, 44.2, 2], [9.6, 51.6, 2], [10.3, 21.9, 2], [11.2, 25.4, 1], [11.2, 29.2, 3], [14.6, 36.3, 2], [15.0, 39.6, 2], [18.3, 27.1, 4], [18.4, 48.4, 2], [20.6, 44.0, 2], [26.5, 15.2, 2], [29.6, 38.5, 2], [35.3, 60.7, 2], [44.4, 50.7, 3], [52.0, 49.1, 3], [76.5, 33.1, 1], [82.3, 32.2, 1], [308.5, 435.8, 4], [425.6, 602.0, 2]], "BEB_cross_section_Å²": {"8 eV": 0.189, "10 eV": 0.829, "12 eV": 2.09, "15 eV": 4.22, "20 eV": 7.38, "30 eV": 11.7, "50 eV": 14.9, "70 eV": 15.5, "100 eV": 14.9, "200 eV": 11.7, "500 eV": 6.81, "1000 eV": 4.12}, "its_peak": {"eV": 69, "Å²": 15.5}, "BEB_rate_coefficient_for_Maxwellian_electrons_m³_per_s": {"kT = 2 eV": {"value": 1.1e-15, "with_the_methods'_highest_and_lowest_ionisation_energies": [1e-15, 1.1e-15]}, "kT = 3 eV": {"value": 6.4e-15, "with_the_methods'_highest_and_lowest_ionisation_energies": [5.9e-15, 6.4e-15]}, "kT = 5 eV": {"value": 3.1e-14, "with_the_methods'_highest_and_lowest_ionisation_energies": [2.9e-14, 3.1e-14]}, "kT = 10 eV": {"value": 1.3e-13, "with_the_methods'_highest_and_lowest_ionisation_energies": [1.3e-13, 1.3e-13]}}, "on_G₀W₀'s_levels": {"G₀W₀_levels_[binding_eV,kinetic_eV,electrons,make-up]": [[7.1, 47.4, 2, "68% Mo 4d, 22% Cl 3p"], [7.2, 29.2, 1, "47% Mo 4d, 45% Mo 5s"], [7.9, 51.2, 2, "99% Mo 4d"], [9.8, 22.2, 2, "94% Cl 3p"], [10.3, 25.8, 2, "77% Cl 3p, 21% Mo 4d"], [10.6, 26.4, 1, "89% Cl 3p"], [10.8, 28.2, 1, "83% Cl 3p"], [13.9, 39.2, 4, "52% N 2p, 35% C 2p"], [16.2, 50.2, 2, "52% N 2p"], [17.1, 27.8, 4, "63% C 2p, 26% H 1s"], [18.6, 42.6, 2, "46% C 2p"], [22.3, 15.4, 2, "92% Cl 3s"], [26.1, 39.8, 2, "48% C 2s, 24% H 1s"], [30.1, 61.6, 2, "43% N 2s, 29% C 2s"], [41.6, 50.4, 3, "99% Mo 4p", "DFT's"], [45.1, 49.7, 3, "99% Mo 4p", "DFT's"], [69.1, 33.2, 1, "99% Mo 4s", "DFT's"], [71.9, 32.9, 1, "99% Mo 4s", "DFT's"], [282.1, 435.3, 4, "99% C 1s", "DFT's"], [394.0, 601.3, 2, "99% N 1s", "DFT's"]], "BEB_cross_section_Å²": {"8 eV": 0.329, "10 eV": 1.46, "12 eV": 3.2, "15 eV": 5.7, "20 eV": 9.38, "30 eV": 14.2, "50 eV": 17.5, "70 eV": 18.0, "100 eV": 17.1, "200 eV": 13.3, "500 eV": 7.68, "1000 eV": 4.63}, "its_peak": {"eV": 66, "Å²": 18.0}, "BEB_rate_coefficient_for_Maxwellian_electrons_m³_per_s": {"kT = 2 eV": 1.8e-15, "kT = 3 eV": 9.1e-15, "kT = 5 eV": 4.1e-14, "kT = 10 eV": 1.6e-13}, "agreement": "Its first level, at 7.13 eV, is 2% above ωB97M-V's vertical ionisation energy without its spin–orbit shift. Its peak is 16% above that on Hartree–Fock's levels, and its rate at kT = 3 eV is 43% above theirs."}, "in_ωB97M-V": {"dipole_moment_D": 10.94, "mean_polarisability_Å³": 15.7}, "atoms_in_ωB97X-D3(BJ)_Å": "Mo 0.000 0.000 0.000; Cl -0.769 -0.609 2.127; C 1.584 1.216 -4.301; C 1.094 0.845 -2.981; N 0.707 0.552 -1.939; H 1.693 0.321 -4.917; H 2.554 1.708 -4.208; H 0.878 1.898 -4.778", "notes_on_the_results": {"doubts": ["The quartet of MoCl(NCMe) lies too close to its sextet to be sure of its spin."]}, "run_times": ["ωB97X-D3(BJ) relaxations of a neutral species, with its vibrations, and its single points in four functionals and with spin–orbit coupling, and its ions at that structure, its Hartree–Fock orbitals and its dipole in small fields, in PySCF (8 atoms): 2,213 s on 4 vCPUs (AMD EPYC).", "ωB97X-D3(BJ) single points of a neutral and its cation, with the neutral's Hartree–Fock orbitals and G0W0 levels, in PySCF (8 atoms): 124 s on 4 vCPUs (Intel Xeon)."]}